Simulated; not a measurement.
{"formula": "ScCrMn", "space_group": "I2_12_12_1", "property": "altermagnetism and spin splitting", "method": {"name": "r²SCAN", "program": "dft", "known_error": "Its classing of a given order agreed with a second analysis for all 137 antiferromagnets in our tests, so it is as sure as the calculated order and structure."}, "notes": ["In the calculated order, spins are opposed in all of the Cr–Mn pairs at 2.54 Å and in all of the Mn–Mn pairs at 2.61 Å. The real crystal's pattern can be another.", "The remaining notes are on the crystal's structure and ground state.", "r²SCAN puts the magnetic metals Cr, Fe and Co too low in energy beside many of their compounds, so one that has been made can seem unstable, most of all where that element is among its competing phases.", "r²SCAN can give a metal moments that are too large, or that the real one lacks, and can choose the wrong order.", "r²SCAN's large moments on Cr or Mn made several metals' volumes over 5% too large in our tests."], "caution": "The crystal's structure or ground state is in some doubt; see the notes after the results.", "values": {"is_altermagnet": false, "largest_spin_moment_within_a_sphere_μB": 3.62, "best_other_order_less_best_altermagnet_meV_per_magnetic_atom": -18}, "structure": {"cell": {"a": 5.162, "b": 5.402, "c": 7.743}, "sites": [["Sc", "4c", 0, 0.25, 0.1264], ["Cr", "4a", 0.4771, 0, 0.25], ["Mn", "4b", 0.25, 0.7864, 0]], "relaxed_in": "r²SCAN", "starting_structure": "a calculated one from the Alexandria database"}, "ground_state": {"method": "r²SCAN", "program": "dft", "energy_above_hull_meV_per_atom": 51, "magnetic_order": "antiferromagnetic"}, "notes_on_the_results": {"notes": ["It isn't an altermagnet, since a translation takes one spin's atoms to the other's, which makes the two spins' bands the same at every k-point. Of the orders that were searched, the best altermagnet lies 18 meV per Cr or Mn atom higher. That compares the best order of each sort on the structure and k-points of the search's rougher runs, and so leaves out what each gains by relaxing.", "The remaining notes are on the crystal's structure and ground state.", "The crystal's relaxation began in space group Imma with 6 atoms in the primitive cell, and didn't keep that symmetry.", "Another structure of this formula, one from the Materials Project in space group Amm2, lies 7 meV per atom below the crystal."]}}